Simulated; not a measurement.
{"formula": "BaZn2(PO4)2", "space_group": "P2_1/c", "property": "point defect", "of": {"defect": "Zn on Ba's site"}, "method": {"name": "HSE06 supercell at one k-point, with the atoms held where r²SCAN left them after a search in PBEsol, and corrected for its size", "program": "VASP 6.6.1, with our DFT code for the band gap and the permittivities, and pydefect 0.10.1 for the correction", "known_error": "This sort of defect wasn't checked systematically, but donors' levels deeper than 0.1 eV were 0.3 eV from measured ones on average, and anion vacancies' 0.5 eV; it binds localised holes less deeply than our study in r²SCAN, by up to 2 eV in the widest gaps."}, "notes": ["Charges from +2 to −2 were calculated, in a supercell of 104 atoms whose images lie 12.4 Å apart. There, at one mean-value k-point, away from Γ, VASP relaxed 19 defect structures with PBEsol, and then, with r²SCAN, the best at each charge that the defect held. A relaxation stops, often at its first step in the second functional, once it is predicted to gain under 4 meV more in the first or 8 meV in the second, and that gain is counted. One that runs out of steps may have up to 50 meV left. The size correction (after Kumagai and Oba) uses a static permittivity of 6.7 to 7.2 by axis.", "An electron that might trap itself beside it wasn't sought.", "The remaining notes are on the crystal's structure and ground state.", "The gap in r²SCAN is typically 20 to 30% too narrow, by our tests."], "caution": "Some of these results are doubtful; see the notes after them.", "structure": {"cell": {"a": 8.594, "b": 9.773, "c": 9.141, "beta": 91.41}, "sites": [["Ba", "4e", 0.2466, 0.0843, 0.1041], ["Zn", "4e", 0.085, 0.6814, 0.0586], ["Zn", "4e", 0.4271, 0.0745, 0.7102], ["P", "4e", 0.0578, 0.0888, 0.742], ["P", "4e", 0.4528, 0.7029, 0.0734], ["O", "4e", 0.0058, 0.0513, 0.3076], ["O", "4e", 0.045, 0.6328, 0.6294], ["O", "4e", 0.0521, 0.1921, 0.6159], ["O", "4e", 0.226, 0.0799, 0.8042], ["O", "4e", 0.297, 0.6528, 0.0096], ["O", "4e", 0.4216, 0.1933, 0.5443], ["O", "4e", 0.4446, 0.6462, 0.6237], ["O", "4e", 0.4947, 0.1111, 0.2962]], "relaxed_in": "r²SCAN", "starting_structure": "a measured one from the Crystallography Open Database"}, "values": {"stable_charges": null, "transition_levels": null}, "ground_state": {"method": "r²SCAN", "program": "our DFT code", "energy_above_hull_meV_per_atom": 0, "magnetic_order": "none"}, "notes_on_the_results": {"notes": ["VASP then ran HSE06 on four of the defect's structures and on the perfect cell, with the atoms held. Those are the states that were stable in r²SCAN or might become so, and the hybrid hasn't tested any other charge. The valence-band top is the perfect cell's highest level, moved by r²SCAN's step from its k-point to the true top, and the gap of 6.1 eV is HSE06's by our DFT code.", "Its levels in HSE06 aren't settled, since the study in r²SCAN, with self-interaction taken out, traps a hole on it, and the hybrid binds it less than that study does, and by under 0.6 eV if at all, on a structure from that study.", "Counting from the valence-band top, the study from r²SCAN's energies, in the same gap, has (+1/0) at 1.46 eV; (0/−2) at 4.74 eV. That study's energy at a charge of +1 isn't plain r²SCAN's, whose self-interaction tends to spread a carrier. The trapped hole's energy is taken from its orbital, as calculated in the same structure without that carrier.", "These further numbers aren't settled. By HSE06's own states, at +1, 0, −1 and −2, (+1/0) lies 0.54 eV above the valence-band top, and (0/−2) lies 1.29 eV below the conduction-band bottom."]}, "run_times": {"this_property": ["Our DFT code, r²SCAN single point (52 atoms, 16 k-points): 14 s on 16 vCPUs (AMD EPYC).", "Our DFT code, HSE06 single point (52 atoms, 8 k-points): 2.9 min on 32 vCPUs (AMD EPYC).", "Our DFT code, r²SCAN single point with band energies (52 atoms, 36 k-points, bands at 4 k-points): 22 s on 16 vCPUs (AMD EPYC).", "Our DFT code, r²SCAN DFPT Γ-point phonons, permittivity and Born charges with their ground state (52 atoms, 16 k-points, further k-points of its own for the field's response): 4.6 min on 16 vCPUs (AMD EPYC).", "pydefect, finite-size charge corrections, 30 runs: 2 to 4 s each on 4 vCPUs (AMD EPYC), summing to 75 s.", "Its runs, timed or not, include those on the perfect crystal, and the semilocal search for the defect's structures."]}}